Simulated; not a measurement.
{"formula": "Li4Ni3Fe3Sn2O16", "space_group": "Cm", "property": "electric field gradients and quadrupole couplings", "method": {"name": "r²SCAN+U (U = 2.4 eV on Ni and 2.5 eV on Fe)", "program": "our DFT code", "known_error": "In our tests on 74 crystals, none a known magnet or with a U, 83 quadrupole couplings lay typically 10% from the measured ones, but small ones can be far off, and in four salts with nearly degenerate d orbitals Fe's Mössbauer splittings were mostly 1.6 to 3 times too large."}, "notes": ["The gradients are for atoms at rest. Vzz is the tensor's principal value of largest size. A coupling is the size of eQVzz/h, for the isotope's tabulated quadrupole moment Q (Stone, IAEA, INDC(NDS)-0833, 2021). A site's number counts its element's sites in the structure's order.", "Spin–orbit coupling is left out, which can move the gradients at and beside Sn. In our tests it moved some heavy elements' by next to nothing, and Bi's in Bi₂Se₃ by over half.", "The gradients are those of the magnetic state, whose order, uneven filling of the orbitals or slight distortion can give a site a gradient or an asymmetry that the structure's symmetry forbids. Where it makes a site's atoms differ, the largest is given. An NQR line leaves out the hyperfine field of that order, which would split it.", "The remaining notes are on the crystal's structure and ground state.", "In our tests on oxides, the gap in r²SCAN with a U missed measured ones by 0.5 eV on average, and was about as often too wide as too narrow.", "r²SCAN+U can choose the wrong magnetic order, or give one to a crystal that really has none."], "caution": "Some of these results are doubtful; see the notes after them.", "structure": {"cell": {"a": 10.268, "b": 5.762, "c": 9.555, "beta": 90.43}, "sites": [["Li", "2a", 0, 0, 0], ["Li", "2a", 0.011, 0, 0.5021], ["Li", "2a", 0.3567, 0, 0.405], ["Li", "2a", 0.6679, 0, 0.9005], ["Ni", "2a", 0.8377, 0, 0.2207], ["Ni", "4b", 0.4243, 0.2471, 0.7207], ["Fe", "2a", 0.179, 0, 0.722], ["Fe", "4b", 0.0921, 0.2532, 0.2213], ["Sn", "2a", 0.3335, 0, 0.9963], ["Sn", "2a", 0.686, 0, 0.4989], ["O", "2a", -0.003, 0, 0.3156], ["O", "2a", 0.1636, 0, 0.1015], ["O", "2a", 0.3557, 0, 0.6177], ["O", "2a", 0.4852, 0, 0.8474], ["O", "2a", 0.5336, 0, 0.3547], ["O", "2a", 0.6827, 0, 0.1132], ["O", "2a", 0.8582, 0, 0.6049], ["O", "2a", 0.997, 0, 0.8139], ["O", "4b", 0.1029, 0.2324, 0.6069], ["O", "4b", 0.2617, 0.2785, 0.3397], ["O", "4b", 0.2551, 0.2211, 0.8403], ["O", "4b", 0.4199, 0.2638, 0.1082]], "relaxed_in": "r²SCAN+U (U = 2.4 eV on Ni and 2.5 eV on Fe)", "starting_structure": "a calculated one from the Materials Project"}, "values": {"sites": {"Li1": {"Vzz_1e21_V_per_m2": -0.092, "asymmetry": 0.49, "Vzz_axis": "along c (towards a neighbouring O)", "isotope": "7Li", "quadrupole_coupling_size_MHz": 0.089, "highest_NQR_line_MHz": 0.046}, "Li2": {"Vzz_1e21_V_per_m2": -0.091, "asymmetry": 0.66, "Vzz_axis": "at 22° to its shortest bond (to O)", "isotope": "7Li", "quadrupole_coupling_size_MHz": 0.088, "highest_NQR_line_MHz": 0.047}, "Li3": {"Vzz_1e21_V_per_m2": 0.061, "asymmetry": 0.91, "Vzz_axis": "towards a neighbouring O", "isotope": "7Li", "quadrupole_coupling_size_MHz": 0.059, "highest_NQR_line_MHz": 0.033}, "Li4": {"Vzz_1e21_V_per_m2": 0.067, "asymmetry": 0.11, "Vzz_axis": "at 67° to its shortest bond (to O)", "isotope": "7Li", "quadrupole_coupling_size_MHz": 0.065, "highest_NQR_line_MHz": 0.033}, "Ni1": {"Vzz_1e21_V_per_m2": -1.55, "asymmetry": 0.14, "isotope": "61Ni", "quadrupole_coupling_size_MHz": 6.09, "highest_NQR_line_MHz": 3.05}, "Ni2": {"Vzz_1e21_V_per_m2": 3.88, "asymmetry": 0.88, "isotope": "61Ni", "quadrupole_coupling_size_MHz": 15.2, "highest_NQR_line_MHz": 8.51}, "Fe1": {"Vzz_1e21_V_per_m2": -1.53, "asymmetry": 0.06}, "Fe2": {"Vzz_1e21_V_per_m2": 6.02, "asymmetry": 0.33}, "Sn1": {"Vzz_1e21_V_per_m2": -4.17, "asymmetry": 0.69}, "Sn2": {"Vzz_1e21_V_per_m2": -4.78, "asymmetry": 0.53}, "O1": {"Vzz_1e21_V_per_m2": 10.3, "asymmetry": 0.21, "isotope": "17O", "quadrupole_coupling_size_MHz": 6.4, "highest_NQR_line_MHz": 1.9}, "O2": {"Vzz_1e21_V_per_m2": 6.32, "asymmetry": 0.55, "isotope": "17O", "quadrupole_coupling_size_MHz": 3.91, "highest_NQR_line_MHz": 1.12}, "O3": {"Vzz_1e21_V_per_m2": -7.63, "asymmetry": 0.36, "isotope": "17O", "quadrupole_coupling_size_MHz": 4.72, "highest_NQR_line_MHz": 1.38}, "O4": {"Vzz_1e21_V_per_m2": -6.15, "asymmetry": 0.46, "isotope": "17O", "quadrupole_coupling_size_MHz": 3.81, "highest_NQR_line_MHz": 1.1}, "O5": {"Vzz_1e21_V_per_m2": 4.69, "asymmetry": 0.59, "isotope": "17O", "quadrupole_coupling_size_MHz": 2.9, "highest_NQR_line_MHz": 0.822}, "O6": {"Vzz_1e21_V_per_m2": 9.72, "asymmetry": 0.01, "isotope": "17O", "quadrupole_coupling_size_MHz": 6.01, "highest_NQR_line_MHz": 1.8}, "O7": {"Vzz_1e21_V_per_m2": -10.2, "asymmetry": 0.37, "isotope": "17O", "quadrupole_coupling_size_MHz": 6.29, "highest_NQR_line_MHz": 1.84}, "O8": {"Vzz_1e21_V_per_m2": -8.04, "asymmetry": 0.53, "isotope": "17O", "quadrupole_coupling_size_MHz": 4.97, "highest_NQR_line_MHz": 1.42}, "O9": {"Vzz_1e21_V_per_m2": -8.33, "asymmetry": 0.81, "isotope": "17O", "quadrupole_coupling_size_MHz": 5.16, "highest_NQR_line_MHz": 1.41}, "O10": {"Vzz_1e21_V_per_m2": 11.0, "asymmetry": 0.45, "isotope": "17O", "quadrupole_coupling_size_MHz": 6.82, "highest_NQR_line_MHz": 1.97}, "O11": {"Vzz_1e21_V_per_m2": 6.44, "asymmetry": 0.72, "isotope": "17O", "quadrupole_coupling_size_MHz": 3.99, "highest_NQR_line_MHz": 1.1}, "O12": {"Vzz_1e21_V_per_m2": -9.9, "asymmetry": 0.98, "isotope": "17O", "quadrupole_coupling_size_MHz": 6.13, "highest_NQR_line_MHz": 1.63}}}, "ground_state": {"method": "r²SCAN+U", "program": "our DFT code", "energy_above_hull_meV_per_atom": 50, "magnetic_order": "ferrimagnetic"}, "notes_on_the_results": {"notes": ["The gradient at Ni1 and Ni2 is less sure than the known error says. In our repeats of gradients over 0.3 × 10²¹ V/m² that passed our other checks, our DFT code's and VASP's sizes differed by over a quarter at 17 of 48 sites of Ni and 12 of 44 of Ir, against 4% of all others.", "Where the asymmetry is near 1, Vzz's sign and axis say little.", "The remaining notes are on the crystal's structure and ground state.", "The electrons with a U may settle in several states, and this is the lowest that a search found in this cell."]}, "run_times": {"this_property": ["Our DFT code, r²SCAN+U single point with electric field gradients (28 atoms, 160 k-points, spin-polarised): 2.1 min on 16 vCPUs (Intel Xeon)."]}}